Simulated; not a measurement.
{"formula": "Rb2CaCl3F", "space_group": "Immm", "property": "spin–orbit splittings at the band edges", "method": {"name": "r²SCAN with spin–orbit coupling", "program": "dft", "known_error": "In our tests on 11 semiconductors with no atom heavier than tellurium, r²SCAN's split-off energies were typically 5% under the measured ones (in Carrier and Wei, arXiv:cond-mat/0403409), while its gaps are usually too narrow, and its spin splittings have had only one test against measurement (Sakano et al., arXiv:1205.3005)."}, "notes": ["The bands, and so the gap, were made self-consistent with spin–orbit coupling, with no atom moved.", "The crystal has an inversion, which with time reversal keeps every level twofold, so no band's spins are split.", "The remaining notes are on the crystal's structure and ground state.", "The gap of a halide in r²SCAN+rVV10 is typically 25 to 35% too narrow, by our tests."], "structure": {"cell": {"a": 4.363, "b": 5.334, "c": 16.964}, "sites": [["Rb", "4i", 0, 0, 0.3529], ["Ca", "2a", 0, 0, 0], ["Cl", "2d", 0.5, 0, 0.5], ["Cl", "4i", 0, 0, 0.1627], ["F", "2b", 0, 0.5, 0.5]], "relaxed_in": "r²SCAN+rVV10", "starting_structure": "a calculated one from the Alexandria database"}, "values": {"r²SCAN_gap_without_the_coupling_eV": 5.91, "r²SCAN_gap_with_the_coupling_eV": 5.9, "valence_top_at": "Γ", "conduction_bottom_at": "Γ", "valence_spin_splitting_meV": 0, "valence_spin_splitting_coefficient_α_eV_Å": 0, "conduction_spin_splitting_meV": 0, "conduction_spin_splitting_coefficient_α_eV_Å": 0}, "ground_state": {"method": "r²SCAN+rVV10", "program": "dft", "energy_above_hull_meV_per_atom": 41, "magnetic_order": "none"}, "notes_on_the_results": {"notes": ["Without the coupling, neither edge is a threefold level that lies clear of the other bands, so no split-off energy is given."]}, "run_times": {"this_property": ["r²SCAN single point, 2 runs (7 atoms): 10 s (64 k-points) and 16 s (240 k-points) on 4 vCPUs (Intel Xeon).", "r²SCAN single point with band energies, 2 runs (7 atoms, 64 k-points): 5 s (bands at 4 k-points) and 19 s (bands at 59 k-points) on 4 vCPUs (Intel Xeon).", "r²SCAN+SOC single point with band energies (7 atoms, 64 k-points, with a search for the band edges over many further k-points): 8 s on 16 vCPUs (Intel Xeon).", "Together these used 5.5 vCPU-minutes."]}}